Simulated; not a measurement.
{"formula": "K2Li2PaS4", "space_group": "C2/m", "property": "magnetic ordering temperature, exchange couplings and magnons", "method": {"name": "r²SCAN linear response, with a classical Monte Carlo", "program": "The DFT code and UppASD 6.0.2", "known_error": "Our tests had too few crystals with such spins to give its error."}, "notes": ["The spins are turned slightly, with all the electrons free to relax, and the energy is mapped on E = −Σ J e·e over pairs of unit vectors, so a positive J favours parallel spins.", "The response is on a k-mesh of 64 points, with 192 empty bands and a smearing of 0.05 eV.", "The Curie–Weiss temperature is much rougher than an ordering temperature, and can have the wrong sign where couplings compete.", "With the same couplings, quantum spins S would have mean-field and Curie–Weiss temperatures (S + 1)/S times as large as these classical ones.", "The remaining notes are on the crystal's structure and ground state.", "Few compounds of Pa have been made, so a missing competing phase is likelier than usual.", "A partly filled 5f shell has several states in r²SCAN, and a calculation can end in one that is up to 0.1 eV per atom above the lowest, with another gap and another ranking of the magnetic orders.", "r²SCAN puts the filled 5f levels of protactinium too high and the empty ones too low, so the real gap may be much wider than r²SCAN's.", "With spin–orbit coupling a gap in r²SCAN is usually too narrow, so it needn't be nearer the real one than the gap without.", "r²SCAN can choose the wrong magnetic order, or give one to a crystal that really has none."], "caution": "Some of these results are doubtful; see the notes after them.", "values": {"neel_temperature_K": null}, "structure": {"cell": {"a": 14.845, "b": 4.113, "c": 7.49, "beta": 110.55}, "sites": [["K", "4i", 0.1391, 0, 0.5638], ["Li", "4i", 0.3168, 0, 0.0108], ["Pa", "2a", 0, 0, 0], ["S", "4i", 0.1965, 0, 0.1688], ["S", "4i", 0.4824, 0, 0.2332]], "relaxed_in": "r²SCAN", "starting_structure": "a calculated one from the Alexandria database"}, "ground_state": {"method": "r²SCAN", "program": "dft", "energy_above_hull_meV_per_atom": 9, "magnetic_order": "antiferromagnetic"}, "notes_on_the_results": {"notes": ["Because of the f moments of Pa, none of the figures below is given as a value.", "In this calculation it is an insulator. Its spins are Pa 1.00 μB, with what they induce around them. Spin–orbit coupling is left out, and the functional describes the f moments of Pa badly, so what follows may be far from the truth.", "The chief couplings in meV, each with the first atom's number of such neighbours and how their spins lie: Pa–Pa −0.45 (2 at 4.11 Å, opposed), −0.04 (2 at 7.49 Å, opposed), +0.01 (4 at 7.70 Å, half opposed), −0.07 (2 at 8.23 Å, parallel).", "All of one atom's couplings add up to: Pa +0.85 meV. In such a sum each counts as positive where it favours this order. The model fades them out between 7 and 14 Å, and each sum is of the faded ones, though the chief couplings are given whole. In the model, parallel spins lie 0.92 meV per spin above this order, with the structure held.", "In the model this order is stable against every small turn, so no spiral, canting or other order lies lower.", "In a classical Monte Carlo (UppASD) it orders at 0.62 K, against 3.3 K in mean field. In one direction the order has next to no stiffness, so the Monte Carlo's figure depends much on the shape of the sample that was simulated, and isn't given as a value. The Curie–Weiss temperature is −3.9 K for these classical spins.", "Magnons, by UppASD's linear spin-wave theory without anisotropy: their band is 1.5 meV wide, and long waves travel at 0.78 km/s in the fastest direction and 0.09 in the slowest.", "In our tests this response put near neighbours' couplings up to about 4 meV too far in favour of the order that it started from. With couplings as weak as these, that can decide whether the order is stable, and raise its temperature and its magnons' energies and speeds.", "The remaining notes are on the crystal's structure and ground state.", "The ground state's moments on protactinium are the spins alone, without the orbital moments that spin–orbit coupling brings. The real moments on protactinium, and their order, may be quite different, or they may vanish."]}, "run_times": {"this_property": ["r²SCAN single point (18 atoms, 48 k-points, spin-polarised, light settings): 13 s on 16 vCPUs (Intel Xeon).", "r²SCAN single point with exchange couplings (18 atoms, 64 k-points, spin-polarised): 5.4 min on 32 vCPUs (Intel Xeon).", "UppASD, classical Heisenberg Monte Carlo temperature scan with the model's ground state and spin waves (2 spins and 48 couplings per cell, supercells of some thousands of spins): 50 s on 16 vCPUs (AMD EPYC).", "Together these used 3.2 vCPU-hours."]}}